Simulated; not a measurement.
{"formula": "LaRh2Ga9", "space_group": "P6/mmm", "property": "optical response and colour of a metal", "method": {"name": "r²SCAN", "program": "dft", "known_error": "In our tests on 21 metals, its reflectance near 633 nm missed the measured one by 4 percentage points in the median, but by 19 to 28 in copper, TiN and AuAl₂, and in an earlier test by 38 in VN."}, "notes": ["The spectrum is that of independent particles, without local fields or spin–orbit coupling. The free electrons' damping isn't calculated, but taken as 0.1 eV. The transitions between bands are smeared by 0.1 eV, and their lifetimes, which would smooth peaks and dips, are left out.", "A reflectance is a flat surface's at normal incidence, and the colour is that of its mirror reflection in daylight. They and ε are means over polarisations. The film is free-standing and has that mean ε, and the sunlight is AM1.5G. The sphere is far smaller than the wavelength, and a value for a range is a mean over photon energy.", "These are the figures of the magnetic order that is given, and can change much with that order. The plasma energy and colour can be far off if the moments are false. r²SCAN misplaces the f levels of La, so the transitions from or to them are unreliable.", "The lowest plasmon is taken as the first energy at which ε₁ rises through zero with an ε₂ under 2, or under 5 if that zero is sharp. The strongest peak of energy loss can lie far higher. Over 8 eV ε₁ often grazes zero, so the plasmon can be many eV wide, and another zero could have counted. Its energy hasn't been tested against measurement."], "caution": "The crystal's structure or ground state is in some doubt; see the notes after the results.", "values": {"unscreened_plasma_energy_of_free_electrons_eV": 2.61, "least_unscreened_plasma_energy_over_polarisations_eV": 2.52, "polarisation_of_plasmon_and_onset": "none, as they are those of the mean ε", "lowest_plasmon_eV": 14.49, "interband_onset_eV": null, "reflectance_percent": {"450 nm": 65, "550 nm": 64, "633 nm": 65, "650 nm": 65}, "permittivity_at_633_nm": {"ε1": -3.5, "ε2": 40}, "interband_ε2": {"0.5 eV": 38, "0.75 eV": 27, "1 eV": 32, "1.25 eV": 36, "1.5 eV": 46, "2 eV": 37, "3 eV": 17, "5 eV": 8.7}, "plasmonic_quality_−ε1/ε2_at_633_nm": 0.09, "colour_CIELAB": {"L*": 84, "a*": 0, "b*": -1, "C*": 1}, "sunlight_absorbed_by_an_opaque_piece_percent": 38, "daylight_through_a_10_nm_film_percent": 12, "width_of_hyperbolic_range_eV": 0.0, "absorption_of_a_small_sphere_in_water_um2_per_um3": {"400 to 700 nm": 10, "700 to 1350 nm": 2.4}, "mean_interband_ε2_from_800_to_2500_nm": 34}, "structure": {"cell": {"a": 8.089, "c": 3.846}, "sites": [["La", "1a", 0, 0, 0], ["Rh", "2c", "1/3", "2/3", 0], ["Ga", "3f", 0.5, 0, 0], ["Ga", "6m", 0.2014, 0.4028, 0.5]], "relaxed_in": "r²SCAN", "starting_structure": "a calculated one from the Alexandria database"}, "ground_state": {"method": "r²SCAN", "program": "dft", "energy_above_hull_meV_per_atom": 97, "magnetic_order": "ferromagnetic", "kind_of_order_is_decided_in_this_method": false}, "notes_on_the_results": {"notes": ["The free electrons' plasma energy is 2.61 eV (2.5 across c and 2.8 along c). The mean ε₁ first rises through zero at 0.49 eV, but with an ε₂ of 46 that is too damped to count as a plasmon. The lowest zero that is sharp, or has little loss, is the plasmon at 14.49 eV.", "Up to 8 eV, the mean ε₂ of the transitions between bands has a local peak of 48 at 1.7 eV. It is already over 1 at 0.3 eV, the lowest energy that is looked at, so no onset is given. A clear window, in which it stays under 1 just above the plasmon, is looked for only where the plasmon lies under 5 eV.", "At 633 nm, by axis, ε is −6.1 + 44i across c and 1.8 + 30i along c. Depending on the polarisation, it reflects 68% across c and 59% along c, a contrast of 8 points by the unrounded values.", "The absorption of a small sphere of it in water has no strong, clear peak between 0.5 and 5 eV, but rises to 61 μm² per μm³ by 5 eV. The sphere's plasmon needs ε₁ near −3.5 and a small ε₂.", "From 1.86 eV to 2.23 eV, ε₁ is negative for one polarisation and positive for another, and that is the widest of several such stretches. But to count as hyperbolic it has to be larger in size than ε₂ in both, and no such range is 0.05 eV wide. Within that stretch it comes nearest at 2.08 eV, where ε is −6.0 + 37i across c and 2.9 + 30i along c.", "The remaining notes are on the crystal's structure and ground state.", "The magnetic order is undecided, since the lowest states are too close to rank with confidence. DFT often gives a metal weak moments that the real one lacks, so this one's may not be real."]}, "run_times": {"this_property": ["r²SCAN single point with independent-particle optics (12 atoms, 468 k-points, 169 bands, k·p interpolation between the k-points, spin-polarised): 98 s on 16 vCPUs (Intel Xeon)."]}}